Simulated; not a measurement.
{"formula": "Cs2Ba2(CO3)3", "space_group": "I2_13", "property": "large polarons", "method": {"name": "r²SCAN, by Fröhlich's model and Feynman's solution of it, from the band masses, the Born charges and the vibrations at Γ", "program": "dft", "known_error": "In our tests on six simple semiconductors and halides, the electrons' coupling lay within 20% of the value that follows from measurements in five (listed by Devreese, arXiv:cond-mat/0004497) and was half of it in CuCl (whose measured phonon we took from memory), and holes, edges of d or f bands and compounds of Pb, Bi or Po weren't tested."}, "notes": ["Masses are in electron masses, at the polar phonons' energy from each band edge, and α is the Fröhlich coupling. The model leaves out short-range forces, which can trap a carrier whatever its α.", "Here k is in the reciprocal vectors of the cell that is given.", "The remaining notes are on the crystal's structure and ground state.", "The gap in r²SCAN is typically 20 to 30% too narrow, by our tests."], "values": {"electron_frohlich_coupling": null, "electron_polaron_binding_meV": null, "electron_polaron_mass_m_e": null, "hole_frohlich_coupling": 14.2, "hole_polaron_binding_meV": null, "hole_polaron_mass_m_e": null, "mean_longitudinal_polar_phonon_meV": 35}, "structure": {"cell": {"a": 10.364}, "sites": [["Cs", "8a", 0.0594, 0.0594, 0.0594], ["Ba", "8a", 0.2902, 0.2902, 0.2902], ["C", "12b", 0.4103, 0, 0.25], ["O", "12b", 0.2851, 0, 0.25], ["O", "24c", 0.0283, 0.1065, 0.7672]], "relaxed_in": "r²SCAN", "starting_structure": "a calculated one from the Materials Project"}, "ground_state": {"method": "r²SCAN", "program": "dft", "energy_above_hull_meV_per_atom": 0, "magnetic_order": "none"}, "notes_on_the_results": {"notes": ["ε∞ is 2.65 and ε₀ is 7.87, and 1/ε∞ − 1/ε₀, as a mean over directions, is 0.250. The longitudinal polar modes that screen most lie between 19 and 184 meV. One mean stands for them only roughly.", "Electrons, at a point near k = (0.94, 0.03, 0.06): the conductivity mass is 1.7, and α uses ⟨√m⟩² = 1.6, over 3 bands. Summed over the polar modes, α is 6.74, and with a mean phonon of 35 meV the length √(ħ/2mω) is 8.3 Å. The polaron is bound by 268 meV, and its mass is 21. The bands' mixing, which is left out, would make the polaron heavier. By direction and band, the masses run from about 0.65 to 2.3 or more, so one mass stands for them only roughly. The polaron's binding and mass are unsure, since so strongly coupled a carrier may well trap itself and hop, which a large polaron's model doesn't describe. None of these numbers for the electrons counts as a value, since in r²SCAN another valley at Γ, or a flat stretch of the band, lies within 0.05 eV of their edge, and the model leaves that out.", "Holes, at H: the conductivity mass is 7.5, and α uses ⟨√m⟩² = 7.1, over 2 bands. Summed over the polar modes, α is 14.19, and with a mean phonon of 35 meV the length √(ħ/2mω) is 3.9 Å. The polaron is bound by 840 meV, and its mass is 4600. The bands' mixing, which is left out, would make the polaron heavier. By direction and band, the masses run from about 2.6 to 35 or more, so one mass stands for them only roughly. The polaron's binding and mass count as no value, since so strongly coupled a carrier may well trap itself and hop, which a large polaron's model doesn't describe. Many carriers would lie further from the edge than the band was followed, so the conductivity mass and the polaron's mass are rough.", "Each band within 0.12 eV of an edge is calculated out to 0.4 Å⁻¹ from it, and interpolated smoothly between the calculated directions. The conductivity mass is from the carriers' mean squared speed in those bands, by Boltzmann's weights. Their kT is set to two fifths of the phonons' energy, so that a parabolic band's current would be carried at that energy.", "For the coupling and the range of masses, a band is taken as a parabola in each direction, which understates α and the polaron's mass where it flattens further out. Where it doesn't reach the phonons' energy, the parabola is fitted where it comes nearest to that, and is rough. In the coupling, a split-off band counts by its Boltzmann factor at 300 K, or is left out if it's over 0.04 eV away and flat in some direction. A polaron's mass is the conductivity mass times the factor that Feynman's whole solution gives for the ellipsoid that best fits its band."]}, "run_times": {"this_property": ["r²SCAN DFPT Γ-point phonons, permittivity and Born charges with their ground state (32 atoms, 3×3×3 k-mesh, further k-points of its own for the field's response): 72 s on 16 vCPUs (AMD EPYC).", "r²SCAN single point with band energies, 2 runs (32 atoms, 3×3×3 k-mesh): 35 s (bands at 56 k-points) and 2.2 min (bands at 393 k-points) on 16 vCPUs (AMD EPYC).", "r²SCAN single point with band energies, 3 runs (32 atoms, 3×3×3 k-mesh): from 18 s (bands at 2 k-points) to 20 s (bands at 1 k-point) on 4 vCPUs (AMD EPYC), summing to 57 s.", "Together these used 67 vCPU-minutes."]}}